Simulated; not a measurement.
{"material": "amorphous SiO₂/largely crystalline HfO₂ with an oxide layer of 75% La and 25% Dy", "family": "dipole layers between amorphous silica and largely crystalline hafnia", "design": {"dopant": "La", "codopant": "Dy", "share": 25}, "added_cations_1e14_per_cm2": {"Dy": 1.81, "La": 5.44}, "method": "Learned potentials made this structure. NEP89 quenched the two films, and PET-MAD relaxed them, and then, with every mass set to 25 u, melted the middle of the stack at 5000 K, held it at 3200 K for 4.5 ps, cooled it to 1400 K in 9 ps and then to 100 K, and relaxed it. r²SCAN in our DFT code at 500 eV (PAW, Γ point, dipole correction) then relaxed it for up to 12 steps, towards 0.12 eV/Å. Atoms tagged 0 stayed where the potentials put them, and those tagged 2 moved as one body. The undoped stacks' and crystalline oxides' values were calculated beforehand in our DFT code, with the same PAW files. A threshold shift is the vacuum step of a blank, which is the same stack with a layer of HfO₂, less this stack's. The learned potential is poor for open 4f shells, so it melted Y in place of Dy, and only the DFT relaxation tells the two apart. There Dy is trivalent, with its 4f electrons held in the core, so their levels are left out of the gap.", "check_against_measurements": "This method missed its check: for six elements, differences between mean shifts were 0.32 V off, where 0.25 was allowed and predicting no change gives 0.44. That supports a large change's direction, and not its size. The other quantities are unchecked. Measured with Dy alone, in other stacks: about −0.25 V from a 1 nm cap, of which an unknown share reached the interface (Van Elshocht et al., Journal of Vacuum Science and Technology B 27, 209, 2009).", "limits": "There is no silicon channel, gate metal or fixed charge, and the layer was put at the interface by hand. The potentials have no explicit long-range electrostatics. PET-MAD's energies favour large dipoles more than r²SCAN's do, so it probably exaggerates differences between layers. The slab's free faces can set its gap. The melt's height is fixed by an assumed volume for each oxide, which the added thickness mostly repeats.", "note": "This is one small glass. Its step scatters from glass to glass by 0.6 to 1.2 V, depending on the layer, so only the mean of many is a prediction. A state's shares are as our DFT code divides it among the atoms, and another division would give other shares.", "caution": "Some of these results are doubtful; see the notes after them.", "zero_of_the_shifts": "The blank only adds HfO₂ to HfO₂, which should shift nothing, yet its vacuum step lies 0.26 ± 0.05 V from that of the stack with no layer, for an unknown cause. So the zero of these shifts is unsure by about that much, and those from the blank were mostly more negative than the measured ones.", "threshold_shift_of_all_cells_V": {"mean": -0.62, "standard_error": 0.06, "cells": 127, "mean_from_the_stack_with_no_layer": -0.359}, "r2SCAN": {"vacuum_step_hafnia_less_silica_eV": -0.756, "slab_gap_eV": 3.689, "highest_filled_state_shares": {"O": 0.83, "Si": 0.0, "Hf": 0.01, "La": 0.16, "Dy": 0.0}, "lowest_empty_state_shares": {"O": 0.39, "Si": 0.0, "Hf": 0.61, "La": 0.0, "Dy": 0.0}, "threshold_shift_V": 0.209, "largest_force_left_eV_per_angstrom": 0.871, "dopants": {"Dy": {"effective_coordination_number": 4.44, "oxygen_bond_angstrom": 2.226, "share_of_its_oxygens_on_Si": 0.78, "share_of_its_oxygens_on_Hf": 0.44}, "La": {"effective_coordination_number": 5.22, "oxygen_bond_angstrom": 2.411, "share_of_its_oxygens_on_Si": 0.29, "share_of_its_oxygens_on_Hf": 0.75}}, "Si_O_Si_bridges": 41, "oxygens_on_one_Si": 13, "O_O_bonds": 0}, "structure_from_the_learned_potentials": {"cell_angstrom": [10.5, 10.5, 29.0], "elements": "O O Si Si O O O O O Si O O O Si Si Si O O Si O Si O O Si O Si O Si O O O O O O O Si Si O Si O Si Si Si O O O Si Si O Si O O O O Si O O Si O O O O O O Si O O O O O Si O Hf O O O O Hf Hf Hf O O O O O Hf O Hf O Hf O O O O Hf Hf O O Hf O O O Hf Hf Hf O O O O Hf O O Hf O O Hf Hf O O O O O O O O Hf O Hf O O O O Hf O O O Hf Hf O Hf O O Hf O La La O La La La Dy O Dy O O O O O O O O O O La", "tags": "01011100010100111110101100111011011000000010000101000001101110110101001122121222111121212111222212121112122211222112112212211112111212212221121211111111111111111111", "positions_angstrom": [[4.548, 9.423, 6.047], [9.846, 3.457, 9.117], [1.286, 8.733, 8.656], [0.72, 2.668, 9.507], [10.09, 10.335, 14.257], [3.308, 0.446, 10.071], [8.358, 1.677, 8.218], [8.595, 7.397, 7.511], [8.01, 4.345, 7.323], [4.678, 6.349, 10.021], [7.079, 8.586, 5.558], [0.93, 1.576, 10.725], [4.397, 6.359, 8.434], [4.321, 5.8, 6.938], [5.581, 7.981, 12.253], [0.331, 9.428, 15.38], [8.779, 8.716, 9.704], [7.752, 3.837, 10.955], [7.646, 5.214, 10.297], [0.946, 1.65, 8.2], [9.339, 7.417, 8.947], [2.76, 8.645, 7.969], [5.879, 1.246, 9.444], [3.94, 2.952, 12.324], [8.089, 6.135, 5.331], [7.242, 4.876, 5.978], [4.917, 8.922, 13.394], [4.285, 1.626, 9.531], [1.678, 1.76, 18.286], [6.336, 0.711, 5.076], [4.6, 7.696, 10.927], [3.646, 5.329, 10.678], [6.229, 2.314, 7.115], [5.957, 6.463, 12.8], [2.542, 3.811, 12.459], [0.662, 1.818, 6.589], [0.393, 9.435, 5.982], [3.767, 2.085, 8.049], [6.037, 2.273, 5.517], [2.039, 2.406, 6.013], [8.977, 3.139, 7.786], [6.831, 1.205, 8.115], [1.892, 0.237, 10.853], [0.237, 0.528, 5.683], [6.647, 10.227, 7.494], [4.456, 2.57, 5.376], [3.451, 2.866, 6.632], [8.402, 9.142, 11.272], [1.895, 8.942, 5.54], [2.184, 4.882, 11.221], [9.952, 2.892, 6.504], [6.951, 3.549, 5.006], [3.434, 4.455, 6.914], [9.718, 8.455, 5.388], [8.378, 7.651, 5.923], [4.23, 2.689, 10.739], [1.608, 3.943, 9.995], [3.227, 8.516, 6.395], [6.887, 8.626, 11.594], [1.388, 6.092, 11.877], [1.826, 10.308, 12.389], [3.613, 6.975, 6.067], [5.251, 3.797, 12.765], [6.24, 5.856, 10.03], [6.135, 9.835, 5.997], [8.867, 6.067, 9.774], [0.512, 7.299, 8.833], [9.424, 8.27, 12.137], [0.296, 9.447, 7.595], [5.799, 5.492, 6.372], [5.908, 5.072, 13.648], [1.285, 9.396, 10.122], [1.573, 0.112, 22.465], [5.408, 8.867, 21.985], [7.237, 6.956, 15.697], [0.205, 0.116, 23.937], [1.157, 5.479, 18.193], [9.41, 1.862, 23.565], [1.572, 7.112, 22.463], [9.41, 8.861, 23.567], [1.882, 8.943, 18.344], [7.311, 4.367, 14.031], [4.212, 9.512, 16.163], [9.352, 2.554, 13.389], [5.453, 7.115, 23.944], [9.144, 3.841, 14.989], [8.265, 0.112, 23.993], [5.406, 5.463, 19.771], [2.685, 1.862, 22.181], [10.493, 5.643, 19.851], [3.967, 2.889, 19.458], [9.672, 7.454, 19.399], [0.206, 7.115, 23.938], [8.265, 3.613, 23.992], [4.158, 8.861, 23.568], [6.822, 7.113, 22.47], [3.141, 3.993, 16.766], [0.158, 5.368, 21.98], [0.435, 8.948, 19.825], [7.933, 1.863, 22.181], [8.912, 5.105, 18.814], [9.733, 10.397, 19.232], [7.707, 3.597, 18.5], [1.573, 3.613, 22.464], [2.93, 0.124, 17.358], [8.264, 7.112, 23.994], [5.454, 0.114, 23.942], [7.934, 5.364, 22.18], [4.397, 10.465, 19.009], [5.366, 1.606, 19.805], [7.936, 8.862, 22.181], [5.454, 3.614, 23.944], [4.157, 5.362, 23.57], [9.944, 5.563, 15.467], [3.456, 5.364, 19.444], [4.158, 1.861, 23.57], [4.539, 0.213, 14.531], [6.535, 7.072, 20.348], [0.158, 8.867, 21.981], [5.407, 5.367, 21.986], [2.911, 6.823, 16.565], [0.205, 3.614, 23.936], [3.012, 3.613, 23.992], [9.783, 9.169, 16.599], [6.376, 1.946, 18.123], [0.299, 1.658, 19.797], [6.552, 3.669, 20.29], [6.822, 0.112, 22.47], [6.704, 0.1, 20.363], [8.074, 3.172, 16.515], [1.503, 7.11, 20.347], [3.013, 0.112, 23.992], [2.646, 7.026, 18.47], [0.158, 1.867, 21.979], [2.686, 8.863, 22.177], [9.088, 2.276, 18.994], [9.409, 5.362, 23.566], [6.821, 3.613, 22.47], [5.406, 1.868, 21.986], [2.447, 3.712, 18.563], [6.996, 8.944, 18.024], [3.012, 7.112, 23.991], [5.841, 8.89, 19.594], [2.685, 5.363, 22.179], [5.299, 3.211, 16.195], [1.768, 5.273, 15.353], [1.552, 10.45, 15.841], [7.43, 1.961, 12.467], [8.874, 7.009, 17.032], [5.219, 7.386, 16.194], [0.909, 8.173, 12.547], [1.472, 0.132, 20.456], [0.776, 1.518, 13.803], [3.714, 1.626, 13.203], [3.834, 1.446, 16.084], [0.586, 3.173, 15.205], [1.018, 3.645, 20.213], [4.604, 7.496, 18.7], [6.207, 1.144, 14.562], [4.874, 5.24, 14.876], [0.918, 8.058, 14.702], [8.402, 0.231, 11.434], [6.102, 4.926, 17.97], [8.268, 0.321, 17.537]]}, "structure_after_r2SCAN": {"cell_angstrom": [10.5, 10.5, 29.0], "elements": "O O Si Si O O O O O Si O O O Si Si Si O O Si O Si O O Si O Si O Si O O O O O O O Si Si O Si O Si Si Si O O O Si Si O Si O O O O Si O O Si O O O O O O Si O O O O O Si O Hf O O O O Hf Hf Hf O O O O O Hf O Hf O Hf O O O O Hf Hf O O Hf O O O Hf Hf Hf O O O O Hf O O Hf O O Hf Hf O O O O O O O O Hf O Hf O O O O Hf O O O Hf Hf O Hf O O Hf O La La O La La La Dy O Dy O O O O O O O O O O La", "tags": "01011100010100111110101100111011011000000010000101000001101110110101001122121222111121212111222212121112122211222112112212211112111212212221121211111111111111111111", "positions_angstrom": [[4.548, 9.423, 6.047], [9.889, 3.429, 9.109], [1.286, 8.733, 8.656], [0.767, 2.657, 9.537], [10.81, 10.168, 14.317], [3.441, 0.324, 9.943], [8.358, 1.677, 8.218], [8.595, 7.397, 7.511], [8.01, 4.345, 7.323], [4.807, 6.237, 9.963], [7.079, 8.586, 5.558], [1.142, 1.534, 10.699], [4.397, 6.359, 8.434], [4.321, 5.8, 6.938], [6.027, 7.826, 12.115], [1.246, 9.403, 15.413], [8.943, 8.802, 9.611], [7.964, 3.928, 11.096], [7.634, 5.357, 10.593], [0.946, 1.65, 8.2], [9.353, 7.41, 8.945], [2.76, 8.645, 7.969], [5.929, 1.268, 9.455], [4.169, 2.92, 12.287], [8.089, 6.135, 5.331], [7.242, 4.876, 5.978], [5.436, 8.493, 13.441], [4.327, 1.593, 9.496], [2.319, 1.693, 17.833], [6.336, 0.711, 5.076], [4.906, 7.538, 10.936], [3.721, 5.284, 10.62], [6.229, 2.314, 7.115], [6.788, 6.207, 12.222], [2.833, 3.875, 12.539], [0.662, 1.818, 6.589], [0.393, 9.435, 5.982], [3.767, 2.085, 8.049], [6.037, 2.273, 5.517], [2.039, 2.406, 6.013], [8.977, 3.139, 7.786], [6.831, 1.205, 8.115], [2.061, 0.166, 10.779], [0.237, 0.528, 5.683], [6.647, 10.227, 7.494], [4.456, 2.57, 5.376], [3.451, 2.866, 6.632], [8.692, 9.17, 11.186], [1.895, 8.942, 5.54], [2.31, 4.874, 11.28], [9.952, 2.892, 6.504], [6.951, 3.549, 5.006], [3.434, 4.455, 6.914], [9.718, 8.455, 5.388], [8.378, 7.651, 5.923], [4.191, 2.66, 10.676], [1.581, 3.952, 10.133], [3.227, 8.516, 6.395], [7.132, 8.734, 11.449], [1.612, 6.113, 11.982], [2.145, 10.18, 12.282], [3.613, 6.975, 6.067], [5.578, 3.68, 12.603], [6.253, 5.558, 9.857], [6.135, 9.835, 5.997], [8.803, 6.194, 9.896], [0.512, 7.299, 8.833], [9.595, 8.219, 12.097], [0.296, 9.447, 7.595], [5.799, 5.492, 6.372], [6.473, 4.919, 13.309], [1.308, 9.394, 10.102], [2.499, 0.072, 22.041], [6.334, 8.826, 21.561], [8.14, 7.085, 15.226], [1.13, 0.076, 23.513], [1.997, 5.442, 17.77], [10.336, 1.822, 23.141], [2.498, 7.072, 22.039], [10.336, 8.82, 23.143], [2.835, 8.874, 18.008], [7.773, 4.152, 13.858], [5.073, 9.516, 16.126], [9.999, 2.434, 13.143], [6.379, 7.075, 23.52], [9.851, 3.796, 14.632], [9.191, 0.072, 23.569], [6.266, 5.483, 19.357], [3.611, 1.822, 21.757], [11.348, 5.595, 19.428], [4.749, 2.48, 18.553], [10.541, 7.398, 19.022], [1.131, 7.075, 23.514], [9.19, 3.573, 23.568], [5.083, 8.821, 23.144], [7.747, 7.072, 22.046], [3.836, 3.951, 16.233], [1.084, 5.328, 21.556], [1.282, 8.919, 19.37], [8.859, 1.822, 21.757], [9.808, 5.065, 18.311], [10.508, 10.4, 19.193], [8.546, 3.595, 18.079], [2.498, 3.572, 22.04], [3.815, 0.168, 17.387], [9.19, 7.071, 23.57], [6.379, 0.074, 23.518], [8.86, 5.323, 21.756], [5.268, 10.338, 18.854], [6.226, 1.59, 19.426], [8.861, 8.822, 21.757], [6.379, 3.574, 23.52], [5.083, 5.322, 23.146], [10.62, 5.539, 15.005], [4.349, 5.117, 18.961], [5.084, 1.821, 23.146], [4.892, 0.11, 14.462], [7.493, 7.018, 19.961], [1.084, 8.826, 21.557], [6.333, 5.327, 21.562], [3.812, 6.778, 16.224], [1.13, 3.574, 23.512], [3.938, 3.573, 23.568], [10.885, 9.289, 16.795], [7.246, 1.878, 17.751], [1.103, 1.63, 19.458], [7.324, 3.604, 19.856], [7.748, 0.071, 22.046], [7.622, 0.088, 19.903], [8.82, 3.112, 16.161], [2.373, 7.052, 19.935], [3.939, 0.072, 23.568], [3.517, 6.921, 18.106], [1.084, 1.827, 21.555], [3.612, 8.822, 21.753], [9.892, 2.27, 18.683], [10.335, 5.322, 23.142], [7.747, 3.573, 22.046], [6.332, 1.828, 21.562], [3.215, 3.598, 18.034], [7.805, 8.812, 17.671], [3.938, 7.072, 23.567], [6.709, 8.819, 19.288], [3.611, 5.322, 21.755], [6.03, 3.141, 15.878], [2.479, 5.363, 14.949], [2.586, 10.351, 15.477], [7.894, 1.907, 12.369], [9.759, 7.058, 16.575], [6.114, 7.439, 15.884], [1.051, 8.19, 12.666], [2.412, 0.109, 19.998], [1.421, 1.438, 13.724], [3.904, 1.609, 13.156], [4.555, 1.409, 15.931], [1.206, 3.143, 15.032], [1.925, 3.602, 19.802], [5.451, 7.372, 18.499], [6.54, 1.077, 14.156], [5.519, 5.416, 14.476], [1.476, 7.894, 14.804], [8.843, 0.239, 11.302], [6.957, 4.932, 17.567], [9.045, 0.259, 17.46]]}, "notes_on_the_results": {"known_limit": "Where our DFT code holds a lanthanide's 4f shell in the core, it uses pslibrary's PAW files with an added f projector. That projector was set by agreement with VASP, so a repeat in VASP isn't wholly independent. "}, "run_times": ["melt and quench of 2 cells with the learned potential PET-MAD, 64 runs (164 atoms): 2,838 to 6,521 s each on 4 vCPUs (AMD EPYC, Intel Xeon).", "r²SCAN relaxation in our DFT code, 127 runs (164 atoms): 148 to 838 s each on 16 vCPUs (AMD EPYC, Intel Xeon).", "HSE06 single point in our DFT code, 4 runs (164 atoms): 502 to 893 s each on 16 vCPUs (AMD EPYC, Intel Xeon)."]}